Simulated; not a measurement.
{"formula": "CaAlSiO4F", "space_group": "C2/c", "property": "surface energy and band edges", "of": {"face": "(1 1 1)", "terminations": ["O, with Ca at 0.41 Å and O at 1.22 Å beneath it as cut", "F, with O at 0.48 Å, Al at 0.60 Å and Ca at 0.89 Å beneath it as cut"]}, "method": {"name": "r²SCAN on a slab", "program": "dft"}, "notes": ["The cut isn't flat, but goes round some atoms.", "The cut breaks 7.7 Al–O (1.87 to 1.91 Å), 7.7 Ca–O (2.38 to 2.56 Å), 1.9 Al–F (1.82 Å) and 1.9 Ca–F (2.28 Å) bonds per nm², besides 3.8 Ca–O (3.23 Å) contacts, for the two new faces together.", "The slab's two sides differ, so its energy and stress are their means, and any pair of numbers is in the order of the terminations.", "The slab is bare and stoichiometric. A learned potential (PET-OMat) chose its cut.", "The remaining notes are on the crystal's structure and ground state.", "The gap in r²SCAN is typically 20 to 30% too narrow, by our tests."], "caution": "Some of these results are doubtful; see the notes after them.", "structure": {"cell": {"a": 6.445, "b": 8.503, "c": 6.923, "beta": 114.81}, "sites": [["Ca", "4e", 0, 0.3356, 0.25], ["Al", "4a", 0, 0, 0], ["Si", "4e", 0, 0.6855, 0.25], ["O", "8f", 0.0981, 0.2054, 0.6113], ["O", "8f", 0.196, 0.4345, 0.9075], ["F", "4e", 0, 0.0676, 0.25]], "relaxed_in": "r²SCAN", "starting_structure": "a measured one from the Crystallography Open Database", "slab": {"atoms": 96, "thickness_A": 19.9, "surface_cell": {"a": 5.33, "b": 9.75, "gamma": 91.8}}}, "values": {"mean_surface_energy_J_per_m2": null, "ionisation_energy_eV": null, "electron_affinity_eV": null}, "ground_state": {"method": "r²SCAN", "program": "dft", "energy_above_hull_meV_per_atom": 0, "magnetic_order": "none"}, "notes_on_the_results": {"notes": ["As cut, the slab has an electric field inside, from a polar cut or from charge that passes between its sides, and it wasn't relaxed. Another termination of this face needn't have one. Such a field tilts a slab's levels, and makes its energy depend on its thickness. So its figures are unreliable, and none is given as a value."], "on_the_method": {"known_error": "None applies, since it gives no value."}}, "run_times": {"this_property": ["The learned potential PET-OMat, first guess at the structure, which DFT may not use (16 atoms): 13 s on 4 vCPUs (AMD EPYC).", "The learned potential PET-OMat, screening and relaxations of candidate slabs, 4 runs (at most 128 atoms): from 4.8 min (1 face) to 10 min (14 faces) on 16 vCPUs, summing to 25 min.", "r²SCAN relaxation in a fixed cell (64 atoms, 6 k-points, cell with vacuum, 5 steps): 27 s on 16 vCPUs (AMD EPYC).", "r²SCAN single point (64 atoms, 9 k-points, cell with vacuum): 18 s on 16 vCPUs (AMD EPYC).", "r²SCAN single point (16 atoms, 81 k-points): 9 s on 4 vCPUs (AMD EPYC).", "r²SCAN relaxation in a fixed cell, 3 runs (cell with vacuum): from 32 s (80 atoms, 9 k-points, 7 steps) to 51 s (96 atoms, 6 k-points, 6 steps) on 16 vCPUs, summing to 2.1 min.", "r²SCAN single point, 11 runs: from 14 s (48 atoms, 6 k-points, cell with vacuum) to 5.4 min (96 atoms, 66 k-points, cell with vacuum) on 16 vCPUs, summing to 16 min.", "r²SCAN single point, 4 runs: from 11 s (16 atoms, 60 k-points) to 28 s (64 atoms, 4 k-points, cell with vacuum) on 4 vCPUs (Intel Xeon), summing to 64 s.", "r²SCAN single point with band energies, 2 runs (cell with vacuum): 69 s (96 atoms, 9 k-points, bands at 16 k-points) and 2.4 min (80 atoms, 12 k-points, bands at 29 k-points) on 16 vCPUs (Intel Xeon).", "r²SCAN single point with band energies, 2 runs (16 atoms, bands at 1 k-point): 7 s (30 k-points) and 8 s (45 k-points) on 4 vCPUs (Intel Xeon).", "HSE06 single point (16 atoms, 30 k-points): 6 s on 16 vCPUs (AMD EPYC).", "HSE06 single point, 2 runs (cell with vacuum): 61 s (64 atoms, 4 k-points) and 70 s (48 atoms, 6 k-points) on 16 vCPUs (Intel Xeon).", "Together these used 13 vCPU-hours.", "These runs were for 4 cuts of its faces together."]}}